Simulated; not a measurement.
{"material": "amorphous Hf₃₇La₃₁Al₂₅Zr₇ oxide", "nominal_atomic_percent": {"Al": 9.19, "Hf": 13.6, "La": 11.4, "O": 63.24, "Zr": 2.57}, "how_its_cells_were_made": "The learned potential PET-MAD-S 1.6 cooled 6 melts of about 99 atoms (starting temperature 4400 to 4500 K) at 96 to 99 K/ps, with its pressure corrected to DFT's, to 45% of their starting temperature, and then to 300 K in a few ps. VASP, in r²SCAN+rVV10 without spin, then relaxed each glass's atoms and volume at 0 K. Springs kept the hot anions from pairing. So fast a quench leaves more disorder than a real glass has, and the composition may really crystallise or unmix.", "cell": "Number 4 of 6. One cell's values scatter about the glass's.", "atoms_in_the_cell": {"Al": 10, "Hf": 14, "La": 12, "O": 65, "Zr": 2}, "structure": {"method": "A learned potential's quench, last relaxed in r²SCAN+rVV10 by our DFT code.", "cubic_cell_side_angstrom": 11.221, "positions_angstrom": {"Al": [[10.31, 2.15, 0.09], [10.03, 8.21, 10.76], [6.58, 5.08, 3.79], [3.48, 11.01, 8.97], [8.61, 2.69, 3.75], [6.41, 5.31, 9.83], [1.71, 8.97, 10.28], [1.22, 1.37, 10.05], [4.93, 0.2, 0.37], [7.6, 0.24, 4.36]], "Hf": [[0.78, 7.06, 5.8], [5.87, 0.26, 7.34], [7.09, 3.17, 7.04], [3.52, 5.03, 3.51], [8.72, 9.57, 6.6], [4.26, 3.15, 9.72], [1.13, 7.3, 2.14], [8.57, 10.77, 1.64], [1.4, 10.98, 1.39], [1.8, 6.0, 8.74], [3.42, 8.82, 6.75], [5.21, 2.3, 4.42], [0.72, 10.32, 7.82], [6.75, 7.96, 8.47]], "La": [[9.73, 4.83, 9.42], [4.6, 5.49, 6.72], [11.15, 10.16, 4.35], [4.32, 7.77, 0.42], [9.24, 5.82, 1.63], [8.72, 6.11, 6.09], [2.72, 1.98, 6.55], [6.96, 2.71, 0.96], [1.46, 4.04, 0.81], [8.38, 11.01, 9.62], [10.2, 1.84, 6.6], [6.26, 8.38, 4.13]], "O": [[9.22, 6.67, 10.6], [7.54, 2.12, 5.08], [5.38, 2.06, 6.41], [7.39, 8.01, 6.35], [5.85, 0.52, 3.66], [2.43, 2.64, 10.31], [5.35, 3.84, 3.01], [2.58, 6.9, 6.94], [0.73, 5.1, 10.1], [10.8, 1.98, 9.59], [10.69, 10.72, 2.05], [9.22, 11.21, 5.32], [3.53, 0.27, 1.52], [4.88, 9.09, 2.3], [10.66, 5.72, 4.99], [6.4, 10.09, 8.64], [6.74, 4.6, 5.56], [3.11, 4.49, 8.34], [7.9, 4.03, 2.91], [2.12, 3.6, 3.05], [8.31, 1.23, 2.86], [10.16, 3.8, 0.56], [4.48, 1.33, 8.72], [0.78, 8.0, 3.89], [8.89, 1.21, 0.28], [8.6, 8.79, 8.51], [1.89, 0.72, 8.5], [1.33, 10.83, 10.57], [3.89, 3.82, 5.22], [4.93, 4.73, 10.76], [3.97, 10.73, 7.17], [6.86, 10.55, 5.83], [1.94, 8.91, 0.91], [7.65, 4.38, 10.72], [4.98, 7.79, 7.45], [3.56, 1.21, 4.5], [0.1, 6.23, 7.61], [0.07, 8.74, 9.62], [10.0, 10.83, 7.83], [7.67, 6.5, 3.6], [7.35, 5.99, 8.29], [5.07, 1.95, 11.2], [4.06, 9.2, 4.92], [10.07, 8.37, 5.87], [10.72, 7.72, 1.14], [7.54, 1.39, 7.92], [2.91, 6.19, 1.85], [1.33, 9.05, 6.36], [0.68, 1.64, 0.72], [5.83, 3.96, 8.43], [2.48, 9.47, 8.66], [2.05, 5.77, 4.68], [2.54, 7.33, 10.08], [7.98, 9.9, 3.34], [1.93, 10.56, 3.29], [10.23, 2.87, 4.25], [8.96, 3.84, 7.25], [4.21, 10.3, 10.43], [0.89, 3.27, 6.09], [0.79, 0.37, 6.22], [8.95, 9.51, 0.09], [0.22, 5.47, 2.39], [5.09, 6.18, 4.18], [6.08, 7.11, 10.2], [6.68, 11.18, 0.72]], "Zr": [[0.57, 4.17, 4.33], [3.95, 10.67, 3.38]]}}, "density": {"method": "The volume that VASP's r²SCAN+rVV10 gave after the learned potential's quench.", "known_error": "It was 4% from the measured density (root mean square) in 45 oxide glasses and dense films.", "g_per_cm3": 6.65}, "thermal_conductivity": {"method": "Calculated by the harmonic theory of Allen and Feldman, in r²SCAN+rVV10 without spin, by our plane-wave PAW DFT code. That relaxed the cell's atoms again at its volume, to 0.003 eV/Å, and found its force constants by perturbation theory, at 500 eV and Γ. They were interpolated to 4×4×4 wavevectors, with the long-ranged forces of the Born charges. A mode's diffusivity sums its couplings to the others by the heat flux, and we gave that sum's delta function a Gaussian's standard deviation of 1.1 meV, which is four spacings of the lower half of the modes. The modes have Bose–Einstein statistics, and the structure is frozen at every temperature. Anharmonicity, the long free paths of sound waves, any electrons' heat and a film's interfaces are left out.", "known_error": "It usually reads low, and it failed its check on films. For about 55 bulk oxide glasses at room temperature, it gave a median 0.8 of the measured value, and 0.65 to 1.1 for eight in ten. About a quarter of those were measured as diffusivities, which we multiplied by our own heat capacities. For 19 oxide and nitride films the median was 0.8 too, but that range was 0.5 to 1.6, and it predicted the changes between one laboratory's films no better than assuming none. In–Zn and In–Ga–Zn oxides read 0.45 to 0.75, and no oxide of Hf or Zr could be checked. Other temperatures are nearly unchecked, and the cold values can be much lower still, as Si₃N₄'s was at 100 K.", "at_300_k_w_per_m_k": 0.74, "along_x_y_and_z_at_300_k_w_per_m_k": [0.807, 0.721, 0.693], "by_temperature_w_per_m_k": {"100 K": 0.363, "150 K": 0.503, "200 K": 0.609, "250 K": 0.686, "300 K": 0.74, "400 K": 0.809, "500 K": 0.847, "600 K": 0.869}}, "dielectric_response": {"method": "Perturbation theory in r²SCAN+rVV10 by our DFT code, on a shifted 2×2×2 mesh, with the ions' part from the harmonic modes at Γ. One soft mode can dominate that part in a cell.", "known_error": "These weren't themselves checked against measurements. In 356 oxide cells both constants were a median 2% above those of a method in VASP, whose static constant erred by about 25% against measured oxides. That one was 1.6 to 1.8 times too high for five of nine films with much La or Zr, and only 0.4 to 0.6 of the four highest measured constants, those of Nb₂O₅, SrTa₂O₆, LaLuO₃ and a bismuth borate.", "electronic_dielectric_constant": 3.88, "static_dielectric_constant": 17.6, "mean_born_charges_e": {"Al": 2.86, "Hf": 4.74, "La": 4.13, "O": -2.38, "Zr": 4.93}}, "run_times": ["r²SCAN+rVV10 relaxation, perturbation theory with a field and Allen–Feldman sums in our DFT code (103 atoms): 788 s on 16 vCPUs (AMD EPYC)."]}